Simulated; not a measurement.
{"formula": "Rb2NpI2Cl4", "space_group": "C2/m", "property": "magnetic ground state among collinear orders", "method": {"name": "r²SCAN+rVV10", "program": "dft", "known_error": "On compounds of Ce, Yb and the actinides in our tests, it told rightly whether a magnet has a net moment or is an antiferromagnet in 29 of 41, and gave moments to 30 of 43 that have no magnetic order."}, "notes": ["The moments are spins alone, and a site's is that within a sphere whose radius is about 0.4 of its atom's shortest bond.", "The values with spin–orbit coupling rest on a further run, with no atom moved and the spins started along c. All the others leave it out. A small change in an actinide's spin doesn't show that the coupling matters little.", "A partly filled 5f shell has several states in r²SCAN, and a calculation can end in one that is up to 0.1 eV per atom above the lowest, with another gap and another ranking of the magnetic orders. An order of the 5f electrons can distort a crystal far more here than it really does: in our tests it strained a cubic one by 3.5%.", "The moments on neptunium are the spins alone, without the orbital moment, which opposes the spin and is usually as large or larger. The real moments on neptunium, and their order, may be quite different, or they may vanish.", "r²SCAN puts the filled 5f levels of neptunium too high and the empty ones too low, so the real gap may be much wider than r²SCAN's, as it was by 1.5 to 2 eV in our tests of three dioxides."], "caution": "Some of these results are doubtful; see the notes after them.", "values": {"magnetic_order": "antiferromagnetic", "kind_of_order_is_decided_in_this_method": false, "net_moment_μB_per_formula_unit": 0.0, "site_moments_μB": {"Np": [2.88, -2.88]}, "with_spin_orbit": {"sizes_of_spin_moments_μB": {"Np": 2.75}}, "without_it_on_the_same_k_points": {"sizes_of_spin_moments_μB": {"Np": 2.88}}, "list_of_orders_from_another_structure_or_filling": [{"order": "the ground state's order (spins opposed in half of the Np–Np pairs at 7.50 Å and half at 7.76 Å)", "energy_meV_per_magnetic_atom": -442}, {"order": "spins opposed in all of the Np–Np pairs at 7.50 Å and half at 7.76 Å", "energy_meV_per_magnetic_atom": -0.2}, {"order": "spins opposed in none of the Np–Np pairs at 7.50 Å and all at 7.76 Å", "energy_meV_per_magnetic_atom": -0.1}, {"order": "parallel spins", "energy_meV_per_magnetic_atom": 0}]}, "structure": {"cell": {"a": 13.456, "b": 7.463, "c": 7.678, "beta": 123.66}, "sites": [["Rb", "4i", 0.2452, 0, 0.6957], ["Np", "2a", 0, 0, 0], ["I", "4i", 0.265, 0, 0.1926], ["Cl", "8j", 0.0366, 0.2421, 0.2731]], "relaxed_in": "r²SCAN+rVV10", "starting_structure": "a calculated one from the Alexandria database"}, "ground_state": {"method": "r²SCAN+rVV10", "program": "dft", "energy_above_hull_meV_per_atom": 39}, "notes_on_the_results": {"notes": ["By their coarse meshes of k-points, the list's energies can be several meV off.", "The crystal's relaxation began in space group I4/mmm with 9 atoms in the primitive cell, and didn't keep that symmetry.", "The magnetic order is undecided, since the lowest states are too close to rank with confidence. One of them has a net moment of 3.0 μB per formula unit, and the values are for another. Spins are parallel out to 7.46 Å, and opposed in all of the Np–Np pairs at 7.68 Å and in all at 7.69 Å. With its spins parallel, the net moment is 3.00 μB per formula unit, which counts the spin outside the spheres too.", "This is the lowest state found from five collinear starts. The list's distances and energies, per Np, are from rougher runs with fewer k-points, on the structure to which parallel spins first relaxed. With the two compared states relaxed and with the full k-points, this state lies 0.1 meV per Np below parallel spins. The gap depends on the order: in r²SCAN+rVV10 and on the same k-points, another state, with a net moment of 3.0 μB per formula unit, has a gap that is 0.11 eV narrower. The list leaves out the state without moments, which lies at +1774.", "Parallel spins gain 567 meV per Np by a distortion that changes the crystal's symmetry, to which an opposed order led, and the comparison allows for that. Much of that gain may come from another filling of the f orbitals, and not from the atoms' moves.", "The list is from before parallel spins gained 567 meV per Np, so its differences hold much of that gain, and aren't couplings of the spins."]}}